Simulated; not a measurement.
{"formula": "YMgPt4Ga2", "space_group": "R-3m", "property": "plasma frequency and Fermi velocity", "method": {"name": "r²SCAN", "program": "The DFT code and BoltzTraP2 26.3.1", "known_error": "In our tests on 28 metals, its plasma frequencies missed the measured ones by 13% in the median and were mostly too high, most of all in the magnets Fe and FeSn, at 1.7 and 2.6 times the measured."}, "notes": ["BoltzTraP2 interpolated the bands from 169 irreducible k-points. The sums over the Fermi surface are at 300 K, without spin–orbit coupling. The plasma frequency is Drude's, unscreened. All electrons are taken to have one mean free path λ, which isn't calculated. Correlations that make electrons heavier are left out."], "values": {"plasma_frequency_eV": 5.27, "rms_fermi_velocity_1e5_m_per_s": 6.52, "resistivity_times_mean_free_path_1e-16_ohm_m2": 13.2, "lowest_plasma_frequency_eV": 3.79, "highest_plasma_frequency_eV": 5.87, "resistivity_times_mean_free_path_along_best_axis_1e-16_ohm_m2": 10.5, "resistivity_times_mean_free_path_along_worst_axis_1e-16_ohm_m2": 27.0}, "structure": {"cell": {"a": 4.306, "c": 25.419}, "sites": [["Y", "3a", 0, 0, 0], ["Mg", "3b", 0, 0, 0.5], ["Pt", "6c", 0, 0, 0.1313], ["Pt", "6c", 0, 0, 0.4001], ["Ga", "6c", 0, 0, 0.2434]], "relaxed_in": "r²SCAN", "starting_structure": "a calculated one from the Alexandria database"}, "ground_state": {"method": "r²SCAN", "program": "dft", "energy_above_hull_meV_per_atom": 91, "magnetic_order": "none"}, "notes_on_the_results": {"notes": ["The plasma frequency is 5.87 eV in the ab plane and 3.79 along c, with a root mean square of 5.27. On their own k-mesh, these sums have 0.43 states per eV and atom at the Fermi level.", "The resistivity times λ is 10.5 × 10⁻¹⁶ Ω m² in the ab plane and 27.0 along c, with a harmonic mean of 13.2."]}, "run_times": {"this_property": ["r²SCAN single point with band energies (8 atoms, 392 k-points, bands at 66 k-points): 20 s on 4 vCPUs (Intel Xeon).", "r²SCAN single point with band energies, 2 runs (8 atoms, 392 k-points): 7 s (bands at 169 k-points) and 8 s (bands at 320 k-points) on 16 vCPUs.", "BoltzTraP2, band interpolation and Boltzmann transport, 2 runs (8 atoms, 4 bands): 17 s (169 irreducible k-points) and 20 s (66 irreducible k-points) on 4 vCPUs (AMD EPYC).", "Together these used 7.8 vCPU-minutes."]}}